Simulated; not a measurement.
{"formula": "ZnInGaO4", "crystal": "ordered InGaZnO4", "space_group": "R3m", "property": "how much a point defect lowers the lattice thermal conductivity", "of": {"defect": "La on Ga's site", "site": "3a (0, 0, 0.4313)", "charge": 0, "unpaired_electrons": 0, "guest's_distance_from_that_site_in_r²SCAN_Å": 0.08, "masses_amu": {"La": 138.9, "Ga": 69.7}, "1e20_per_cm3_as_percent_of_the_atoms": 0.12}, "series": ["Defects on Ga's site in ordered InGaZnO4, at a charge of 0, as scatterers of heat", "La on Ga's site in ordered InGaZnO4, at each charge, as a scatterer of heat", "La on Ga's site in different crystals, at a charge of 0, as a scatterer of heat"], "method": {"programs": "VASP 6.6.1 for the forces, phono3py 4.13 for three-phonon scattering and the Boltzmann equation, FourPhonon 1.3 for four-phonon scattering, and our own scripts for the sum over the three lowest branches, isotope scattering (by Tamura's formula), relaxations, force constants and T-matrix", "steps": ["The defect's spin and starting structure were taken from a separate search of ours in VASP, among several structures. By that search's energies in r²SCAN, set against HSE06's band edges, this is its stable charge for Fermi levels from 0.44 to 3.03 eV above the valence-band top, in a gap of 3.03 eV.", "It was relaxed in r²SCAN in supercells of 63 and 175 sites, and from r²SCAN's structure in HSE06 and in PBEsol in 63, each at that method's own lattice constants. Its distances and stretching constants are given for the large supercell in r²SCAN, and for the small one in the other two.", "In each of those, force constants were calculated for the guest and its first neighbours, and for any far-moved or spin-bearing atoms and their neighbours, by moves of ±0.02 Å, with symmetry used for equivalent atoms. In r²SCAN's small supercell that was done for the nearest 15 atoms, out to about the second neighbours, and every method takes the outer ones' part from there. HSE06 and PBEsol take the change from the small supercell to the large one from r²SCAN. Further out, to about 9 Å, the change in the force constants comes from the defect's strain and the pure crystal's third-order constants.", "Each phonon's rate of scattering is the T-matrix's, which holds to all orders for one defect in an endless crystal (after Mingo and others, 2010). It's averaged over the defect's orientations, multiplied by the concentration, and added to the phonon's other rates. A rate that is given for a frequency is a weighted mean over the phonons within about 12% of it, each scaled to it as the fourth power (or within about 20% and as the square, for the pure crystal's). So near a sharp resonance it can be far from the rate at that very frequency. Mass and bonds interfere, so their separate parts don't add up to the whole. A resonance here is a frequency at which one scattering channel's phase shift rises through an odd multiple of π/2, where that channel scatters as strongly as it can. It may be sharp or very broad, and is counted only if the shift goes on by at least 0.1π before it falls back. The shifts are found with the crystal's spectrum smoothed over about 0.2% of its highest frequency, so a resonance that needs a sharper feature of that spectrum, such as a flat band's edge, isn't counted. In 200 tests on coarser grids of frequencies and wavevectors, 96% gave the same result within 3%. In the others the lowest resonance moved by up to 60%, or was found on only one grid.", "The pure crystal was relaxed in each method, at 0 K and with no thermal expansion. HSE06's was relaxed in r²SCAN with the hybrid's change in the forces and stress added, as found in a supercell of 63 atoms.", "Its harmonic force constants come from moving each atom by ±0.02 Å, in r²SCAN in a supercell of 224 atoms. HSE06's and PBEsol's are those, plus the method's own difference from r²SCAN in 63 atoms. Each supercell has one k-point, away from Γ, and a cutoff of 420 eV. The dipoles' long-range part has VASP's Born charges in PBEsol, and the electronic permittivity in r²SCAN from our DFT code. It's multiplied by 1.07 in HSE06 and 0.89 in PBEsol, as fitted to their distant force constants.", "Its third- and fourth-order constants were fitted to the forces in small, randomly shaken supercells, in r²SCAN and in PBEsol. HSE06 has no fit of its own. It takes r²SCAN's, with the third order multiplied by 0.97, the ratio of the two methods' cubic forces in one shaken supercell.", "The conductivity is the lattice's alone, with three-phonon, four-phonon and natural isotope scattering, and is a mean over directions unless one is named. Relaxation times were summed over a mesh of 4,761 wavevectors, except in the three lowest branches, which our own script summed over 6,000 distinct ones that crowd towards Γ. There the three- and four-phonon rates are interpolated, with the three-phonon ones near Γ calculated on meshes two and four times as fine. For longer waves than were calculated, both are taken to fall as the square of the frequency. What the full solution of the Boltzmann equation adds to the relaxation times' result was taken from a mesh of 729 wavevectors, and the tunnelling between branches was added."], "known_error": "This method missed our pass mark against measurements at 300 K. For 11 impurities that give few free carriers, r²SCAN's added thermal resistivity is typically off by a factor of 1.6, either way, where the mark was 1.5. The worst three are off by 2.5 to 3, and the conductivity itself typically by 22%. Of 21 pairs of their samples that differ clearly, 15 are in the right order. A twelfth impurity gave no result. No oxide is in that check. The change in the force constants is cut off beyond the nearest atoms, in every method alike. Against r²SCAN's own forces for a frozen sound wave, on ten dopants, that put the bonds' part of the scattering off by about 10% in the middle of the acoustic band, and by a typical factor of 1.5 (2.7 at worst) at the lowest frequencies tested, either way. Against published calculations of 12 defects, r²SCAN's added resistivity is within 40% for nine. For three shallow dopants it's about two to four times smaller than theirs, which we haven't explained."}, "results": {"r²SCAN": {"mean_conductivity_at_300_K_W_per_m_K": {"pure": 24.6, "1e17 per cm³": 24.6, "1e18 per cm³": 24.5, "1e19 per cm³": 23.2, "1e20 per cm³": 18.5, "1e21 per cm³": 10.9}, "defects_per_cm3_that_lower_it_by": {"a tenth": 2.1e+19, "half": 6.5e+20}, "with_1e20_defects_per_cm3": {"fall_at_300_K_percent": 25, "added_thermal_resistivity_at_300_K_m_K_per_kW": 13, "conductivity_at_300_K_with_part_of_the_scattering_W_per_m_K": {"the change of mass alone": 23.1, "the change of the bonds alone": 20.0}, "other_conductivities_W_per_m_K": {"across c, at 300 K": {"pure": 27.8, "with_defects": 20.4}, "along c, at 300 K": {"pure": 18.2, "with_defects": 14.8}, "at 200 K": {"pure": 43.5, "with_defects": 29.3}, "at 400 K": {"pure": 17.2, "with_defects": 13.7}, "at 600 K": {"pure": 10.6, "with_defects": 9.03}, "with boundaries that limit free paths to 20 nm, at 300 K": {"pure": 5.76, "with_defects": 4.76}, "with boundaries that limit free paths to 100 nm, at 300 K": {"pure": 10.4, "with_defects": 7.6}, "with boundaries that limit free paths to 1000 nm, at 300 K": {"pure": 17.0, "with_defects": 11.8}}, "below_which_half_of_the_heat_is_carried_by_relaxation_times_at_300_K": {"frequency_THz": {"pure": 1.7}, "free_path_nm": {"pure": 180}}, "mean_scattering_rates_of_phonons_at_300_K_per_ns": {"0.5 THz": {"by_the_defects": 0.024, "by_their_mass_alone": 0.0059, "by_their_bonds_alone": 0.016, "in_the_pure_crystal": 1.8}, "1 THz": {"by_the_defects": 0.63, "by_their_mass_alone": 0.1, "by_their_bonds_alone": 0.31, "in_the_pure_crystal": 8.0}, "1.5 THz": {"by_the_defects": 10, "by_their_mass_alone": 0.66, "by_their_bonds_alone": 2.7, "in_the_pure_crystal": 21}, "2 THz": {"by_the_defects": 200, "by_their_mass_alone": 2.0, "by_their_bonds_alone": 83, "in_the_pure_crystal": 37}, "3 THz": {"by_the_defects": 61, "by_their_mass_alone": 4.6, "by_their_bonds_alone": 69, "in_the_pure_crystal": 130}, "4 THz": {"by_the_defects": 42, "by_their_mass_alone": 34, "by_their_bonds_alone": 50, "in_the_pure_crystal": 170}}}, "lowest_resonance": {"frequency_THz": 1.9}, "the_guest's_neighbours": [{"to": "3 O", "distance_Å": 2.25, "stretching_constant_eV_per_Å2": 9.0}, {"to": "1 O", "distance_Å": 2.29, "stretching_constant_eV_per_Å2": 6.4}, {"to": "1 O", "distance_Å": 2.31, "stretching_constant_eV_per_Å2": 6.0}], "Ga's_neighbours_in_the_pure_crystal": [{"to": "3 O", "distance_Å": 1.92, "stretching_constant_eV_per_Å2": 7.7}, {"to": "1 O", "distance_Å": 1.95, "stretching_constant_eV_per_Å2": 5.6}, {"to": "1 O", "distance_Å": 1.97, "stretching_constant_eV_per_Å2": 5.3}], "principal_stiffnesses_against_moving_that_atom_alone_eV_per_Å2": {"La": [17.6, 18.4, 18.4], "Ga in the pure crystal": [17.6, 20.7, 20.7]}}, "HSE06": {"mean_conductivity_at_300_K_W_per_m_K": {"pure": 25.5, "1e17 per cm³": 25.5, "1e18 per cm³": 25.3, "1e19 per cm³": 24.1, "1e20 per cm³": 19.5, "1e21 per cm³": 11.8}, "defects_per_cm3_that_lower_it_by": {"a tenth": 2.4e+19, "half": 7.6e+20}, "with_1e20_defects_per_cm3": {"fall_at_300_K_percent": 23, "added_thermal_resistivity_at_300_K_m_K_per_kW": 12, "conductivity_at_300_K_with_part_of_the_scattering_W_per_m_K": {"the change of mass alone": 23.9, "the change of the bonds alone": 21.1}, "other_conductivities_W_per_m_K": {"across c, at 300 K": {"pure": 28.7, "with_defects": 21.4}, "along c, at 300 K": {"pure": 19.1, "with_defects": 15.8}, "at 200 K": {"pure": 44.8, "with_defects": 30.9}, "at 400 K": {"pure": 17.8, "with_defects": 14.4}, "at 600 K": {"pure": 11.0, "with_defects": 9.47}, "with boundaries that limit free paths to 20 nm, at 300 K": {"pure": 5.88, "with_defects": 4.89}, "with boundaries that limit free paths to 100 nm, at 300 K": {"pure": 10.7, "with_defects": 7.89}, "with boundaries that limit free paths to 1000 nm, at 300 K": {"pure": 17.4, "with_defects": 12.3}}, "below_which_half_of_the_heat_is_carried_by_relaxation_times_at_300_K": {"frequency_THz": {"pure": 1.7}, "free_path_nm": {"pure": 180}}, "mean_scattering_rates_of_phonons_at_300_K_per_ns": {"0.5 THz": {"by_the_defects": 0.02, "by_their_mass_alone": 0.0056, "by_their_bonds_alone": 0.012, "in_the_pure_crystal": 1.7}, "1 THz": {"by_the_defects": 0.46, "by_their_mass_alone": 0.096, "by_their_bonds_alone": 0.22, "in_the_pure_crystal": 8.2}, "1.5 THz": {"by_the_defects": 6.0, "by_their_mass_alone": 0.61, "by_their_bonds_alone": 1.7, "in_the_pure_crystal": 20}, "2 THz": {"by_the_defects": 140, "by_their_mass_alone": 1.9, "by_their_bonds_alone": 41, "in_the_pure_crystal": 35}, "3 THz": {"by_the_defects": 62, "by_their_mass_alone": 3.7, "by_their_bonds_alone": 66, "in_the_pure_crystal": 120}, "4 THz": {"by_the_defects": 41, "by_their_mass_alone": 35, "by_their_bonds_alone": 52, "in_the_pure_crystal": 170}}}, "lowest_resonance": {"frequency_THz": 2.0}, "the_guest's_neighbours": [{"to": "3 O", "distance_Å": 2.22, "stretching_constant_eV_per_Å2": 10.0}, {"to": "2 O", "distance_Å": 2.29, "stretching_constant_eV_per_Å2": 6.4}], "Ga's_neighbours_in_the_pure_crystal": [{"to": "3 O", "distance_Å": 1.91, "stretching_constant_eV_per_Å2": 7.0}, {"to": "2 O", "distance_Å": 1.96, "stretching_constant_eV_per_Å2": 4.8}], "principal_stiffnesses_against_moving_that_atom_alone_eV_per_Å2": {"La": [18.1, 19.1, 19.2], "Ga in the pure crystal": [17.0, 20.2, 20.2]}}, "PBEsol": {"mean_conductivity_at_300_K_W_per_m_K": {"pure": 23.3, "1e17 per cm³": 23.3, "1e18 per cm³": 23.2, "1e19 per cm³": 22.1, "1e20 per cm³": 17.9, "1e21 per cm³": 10.7}, "defects_per_cm3_that_lower_it_by": {"a tenth": 2.3e+19, "half": 7.3e+20}, "with_1e20_defects_per_cm3": {"fall_at_300_K_percent": 23, "added_thermal_resistivity_at_300_K_m_K_per_kW": 13, "conductivity_at_300_K_with_part_of_the_scattering_W_per_m_K": {"the change of mass alone": 21.9, "the change of the bonds alone": 19.2}, "other_conductivities_W_per_m_K": {"across c, at 300 K": {"pure": 26.2, "with_defects": 19.6}, "along c, at 300 K": {"pure": 17.5, "with_defects": 14.4}, "at 200 K": {"pure": 41.0, "with_defects": 28.3}, "at 400 K": {"pure": 16.3, "with_defects": 13.2}, "at 600 K": {"pure": 10.2, "with_defects": 8.77}, "with boundaries that limit free paths to 20 nm, at 300 K": {"pure": 5.48, "with_defects": 4.56}, "with boundaries that limit free paths to 100 nm, at 300 K": {"pure": 9.81, "with_defects": 7.29}, "with boundaries that limit free paths to 1000 nm, at 300 K": {"pure": 16.0, "with_defects": 11.4}}, "below_which_half_of_the_heat_is_carried_by_relaxation_times_at_300_K": {"frequency_THz": {"pure": 1.6}, "free_path_nm": {"pure": 190}}, "mean_scattering_rates_of_phonons_at_300_K_per_ns": {"0.5 THz": {"by_the_defects": 0.025, "by_their_mass_alone": 0.0065, "by_their_bonds_alone": 0.016, "in_the_pure_crystal": 1.9}, "1 THz": {"by_the_defects": 0.66, "by_their_mass_alone": 0.11, "by_their_bonds_alone": 0.31, "in_the_pure_crystal": 8.4}, "1.5 THz": {"by_the_defects": 9.9, "by_their_mass_alone": 0.73, "by_their_bonds_alone": 2.5, "in_the_pure_crystal": 22}, "2 THz": {"by_the_defects": 200, "by_their_mass_alone": 2.3, "by_their_bonds_alone": 76, "in_the_pure_crystal": 40}, "3 THz": {"by_the_defects": 57, "by_their_mass_alone": 6.4, "by_their_bonds_alone": 67, "in_the_pure_crystal": 120}, "4 THz": {"by_the_defects": 44, "by_their_mass_alone": 36, "by_their_bonds_alone": 51, "in_the_pure_crystal": 190}}}, "lowest_resonance": {"frequency_THz": 1.9}, "the_guest's_neighbours": [{"to": "3 O", "distance_Å": 2.22, "stretching_constant_eV_per_Å2": 9.8}, {"to": "2 O", "distance_Å": 2.29, "stretching_constant_eV_per_Å2": 6.1}], "Ga's_neighbours_in_the_pure_crystal": [{"to": "3 O", "distance_Å": 1.91, "stretching_constant_eV_per_Å2": 6.9}, {"to": "1 O", "distance_Å": 1.96, "stretching_constant_eV_per_Å2": 5.1}, {"to": "1 O", "distance_Å": 1.97, "stretching_constant_eV_per_Å2": 4.8}], "principal_stiffnesses_against_moving_that_atom_alone_eV_per_Å2": {"La": [17.0, 18.1, 18.1], "Ga in the pure crystal": [16.3, 19.0, 19.0]}}}, "agreement": "At 300 K, 1e20 of these defects per cm³ lower the mean conductivity by 25% in r²SCAN, 23% in HSE06 and 23% in PBEsol. So the methods agree closely on the added resistivity, whose largest value is 1.12 times the smallest. Beside that of the Ga that it replaces, the guest's mean stiffness is 8% lower in r²SCAN, 2% lower in HSE06 and 2% lower in PBEsol. In every method the change of the bonds alone scatters more than that of mass. The lowest resonance is at 1.9 THz in r²SCAN, 2.0 THz in HSE06 and 1.9 THz in PBEsol.", "structure": {"host": {"cell_in_Å": {"r²SCAN": {"a": 3.317, "c": 25.809}, "HSE06": {"a": 3.313, "c": 25.837}, "PBEsol": {"a": 3.317, "c": 25.791}}, "sites_in_r²SCAN": [["Zn", "3a", 0.0, 0.0, -0.0004], ["In", "3a", 0.0, 0.0, 0.2153], ["Ga", "3a", 0.0, 0.0, 0.4313], ["O", "3a", 0.0, 0.0, 0.0973], ["O", "3a", 0.0, 0.0, 0.3548], ["O", "3a", 0.0, 0.0, 0.507], ["O", "3a", 0.0, 0.0, 0.9232]], "starting_structure": "a calculated one from the Materials Project"}, "the_guest's_place_in_r²SCAN_as_fractions_of_the_cell": [0.0, 0.0, 0.428], "nearby_atoms_in_r²SCAN_in_Å_from_the_guest_with_x_along_a_and_y_in_the_plane_of_a_and_b": [["La", 0.0, 0.0, 0.0], ["O", -1.94, 1.12, 0.04], ["O", 0.0, -2.25, 0.03], ["O", 1.94, 1.12, 0.04], ["O", 0.0, 0.0, 2.29], ["O", 0.0, 0.0, -2.31], ["Zn", -1.74, 1.01, -2.53], ["Zn", 0.0, -2.01, -2.53], ["Zn", 1.74, 1.01, -2.53], ["Ga", 1.71, -2.97, 0.09], ["Ga", 1.71, 2.96, 0.09], ["Ga", -1.71, 2.96, 0.09], ["Ga", 3.42, 0.0, 0.09], ["Ga", -3.42, 0.0, 0.09], ["Ga", -1.71, -2.97, 0.09]]}, "notes": {"on all the methods": ["These values are for this defect alone, spread at random, with no clusters or precipitates. The higher concentrations may be far more than the crystal can dissolve.", "In r²SCAN the defect has less symmetry in the small supercell than in the large one. So where HSE06 and PBEsol split neighbours or stiffnesses that are alike in r²SCAN, that's probably their small supercell's doing.", "Spin–orbit coupling is left out.", "In r²SCAN, the added resistivity at 1e20 per cm³ changes by 0.16% without the finest mesh of wavevectors, by relaxation times, and by 0.61% if the second neighbours' own force constants come from the strain alone.", "The real material's atoms are disordered, which scatters phonons strongly. This ordered model conducts much better, so a defect lowers its conductivity by a larger share.", "The pure crystal's own force constants and scattering rates were calculated once beforehand, in 1,491 core-hours, which the runs below leave out."]}, "run_times": ["r²SCAN relaxation in VASP (63 atoms): 930 s on 16 vCPUs (AMD EPYC).", "r²SCAN force constants in VASP, 2 runs (63 atoms): 3,151 to 4,318 s each on 16 vCPUs (AMD EPYC, Intel Xeon).", "the change in the force constants, and the supercell's stability, 4 runs: 1 to 2 s each on 4 vCPUs (AMD EPYC, Intel Xeon).", "r²SCAN relaxation in VASP, 2 runs (175 atoms): 1,020 to 2,313 s each on 32 vCPUs (AMD EPYC).", "r²SCAN force constants in VASP, 5 runs (175 atoms): 2,303 to 4,966 s each on 32 vCPUs (AMD EPYC, Intel Xeon).", "the T-matrix, and the Boltzmann equation in phono3py, 3 runs: 179 to 295 s each on 16 vCPUs (Intel Xeon).", "the scattering's phase shifts, for any resonances, 3 runs: 55 to 84 s each on 16 vCPUs (AMD EPYC).", "HSE06 relaxation in VASP (63 atoms): 1,093 s on 16 vCPUs (Intel Xeon).", "HSE06 force constants in VASP, 7 runs (63 atoms): 1,757 to 3,435 s each on 16 vCPUs (AMD EPYC, Intel Xeon).", "PBEsol relaxation in VASP (63 atoms): 385 s on 16 vCPUs (AMD EPYC).", "PBEsol force constants in VASP (63 atoms): 1,839 s on 16 vCPUs (AMD EPYC)."]}